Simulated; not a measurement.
{"material": "amorphous ZrO₂", "defect": "Cr in place of Zr", "method": "These results are calculated by density functional theory, in the hybrid HSE06 unless a key names another functional. The film is modelled by 6 periodic cells, with no surface, which were chosen from 12 for a low energy and a wide gap. First the learned potential PET-MAD-S 1.6 quenched them from the melt at about 70 K/ps, with springs to keep hot anions from pairing. r²SCAN then aged each by keeping whichever of over 100 local disturbances lowered it, and r²SCAN+rVV10 relaxed it to zero stress. Plain r²SCAN then relaxed its atoms once more. Each site is a random Zr atom of a cell. The film only relaxes about the defect, and isn't melted or annealed with it, so an impurity that was there during growth may be bonded otherwise. Our plane-wave PAW DFT code relaxed each charge at fixed volume and spin, first in r²SCAN (500 eV) from distorted starts and from the neighbouring charges' structures, and then in HSE06 (450 eV) from the best of those, and at some sites also from the bond that two holes make in the cell with nothing added, at Γ. Spin–orbit coupling and zero-point motion are left out. Charged cells have Kumagai and Oba's correction, and vertical levels that of Gake et al., both in our own code, with the film's dielectric constants from perturbation theory in r²SCAN, at Γ in one to three of its cells. A carrier that is trapped away from the defect gets a point charge of its own, even in a neutral cell. Where such a neutral has one pair and no spin, the defect's point charge is shifted by the dipole of the ions' moves. With a distant carrier the correction is rough, and can be off by more than the error stated below.", "known_error": "In our tests, mostly on vacancies, H and main-group guests in oxides and nitrides, a site's thermodynamic level in HSE06 moved by 0.05 eV in VASP at the same structures (root mean square), by 0.2 in a cell four times as large, and by 0.2 with 60% more starts, which moved a mean of six sites by 0.1. Most hardly moved, and a few by 1 eV or more. Those starts moved HSE06's vertical levels by 0.4 eV, and formation energies in both HSE06 and r²SCAN by 0.2, apart from two sites in Si₃N₄. Where we compared them, HSE06's gaps of such cells lay from about 1.5 eV under measured ones (SiO₂ and AlN) to about 1 over (Nb₂O₅), so whether a level near an edge is in a real film's gap isn't settled.", "check_against_measurements": "In HSE06, eleven vertical levels in amorphous oxides were 0.9 eV from measured absorption, photoemission and detrapping energies (root mean square), which misses our bar of 0.6, though an absorption also has the attraction that these leave out. The error in a change was 1.2 eV, against 2.1 for predicting none. HSE06's thermodynamic levels in two silicate glasses failed against redox potentials in melts: under 80% of pairs were in order, and changes were worse than predicting none. A melt compensates each charge and these cells don't, and the errors follow the defect's charge, by about 1 eV for each unit.", "definitions": "A level is the Fermi level at which two relaxed charges are equal in energy, whatever barrier lies between them. A vertical level keeps the atoms of its first charge, and has no attraction between electron and hole. Each method's edges are its own highest filled and lowest empty levels of the same cell with nothing added. They can be tail states, and they and the film's own traps can lie on the miscoordinated atoms that a fast quench leaves. U is the level at which a charge gains an electron less that at which it loses one. It is given only at sites where every carrier is on or beside the defect, and the spin on the Cr changes in both steps with no bond between anions made or broken, so its mean needn't be the difference of the mean levels. A carrier counts as spread if under about half of it lies in a sphere of 15 atoms' volume. So small a cell can't hold a shallow, hydrogen-like state. A state with no unpaired electron is spin-restricted. Each method has its own state of each charge, which is the lowest that it found before any correction, except that one with a spread carrier has to be 0.7 eV lower to count, and one with a carrier trapped elsewhere 0.5 eV. Charges that weren't tried can be lower, as the film itself can trap further carriers. A bond is any contact within 0.45 Å of the covalent radii's sum that no third atom bridges at over 80°. But two cations, or two anions, that have two N or O neighbours in common count as bonded only if they share a filled orbital near the gap. Formation energies have the Fermi level at the method's own valence edge, and exchange atoms with bcc Cr and ω-Zr. They leave out what the glass itself gained, where undoing the defect shows a gain. If the Cr held all the change, its formal valence would be the charge plus 4. An atom's spin or share is that in its Voronoi cell. Where a state lists contacts between the film's cations, two that have an N or O neighbour in common appear only if they share a filled orbital near the gap. A real bond can be missing from that list.", "charges_tried": ["+2", "+1", "0", "−1", "−2"], "site": "2 of 6", "place_angstrom": [8.09, 9.03, 5.37], "bonds_of_the_Zr_that_was_there_in_r2scan": "O at 2.08, O at 2.09, O at 2.11, O at 2.11, O at 2.15, O at 2.19, O at 2.37 Å", "the_host_cells_atoms_by_number_of_bonds_in_r2scan": {"O": {"2": 3, "3": 43, "4": 26}, "Zr": {"5": 1, "6": 15, "7": 16, "8": 4}}, "structure_before_relaxing_made_from_the_r2scan_host": {"lattice_angstrom": [[10.861, 0.151, -0.11], [0.15, 10.76, 0.045], [-0.113, 0.045, 11.464]], "positions_angstrom": {"O1": [0.73, 4.31, 7.29], "O2": [6.19, 6.11, 2.67], "O3": [8.78, 1.59, 7.95], "O4": [4.35, 8.71, 2.46], "O5": [4.2, 3.57, 3.59], "O6": [9.13, 3.8, 9.23], "O7": [7.6, 9.47, 9.8], "O8": [1.07, 7.69, 3.89], "O9": [5.86, 8.81, 6.15], "O10": [7.68, 1.45, 10.52], "O11": [7.83, 4.8, 4.19], "O12": [6.76, 4.52, 10.33], "O13": [4.13, 9.44, 11.27], "O14": [4.54, 1.29, 11.32], "O15": [1.92, 7.58, 10.97], "O16": [0.41, 2.26, 9.18], "O17": [2.06, 2.89, 0.31], "O18": [6.11, 3.83, 1.19], "O19": [1.89, 5.22, 5.14], "O20": [6.24, 3.5, 5.52], "O21": [0.19, 0.56, 0.43], "O22": [4.6, 7.07, 7.99], "O23": [7.41, 7.14, 4.8], "O24": [0.77, 10.2, 3.79], "O25": [3.66, 10.44, 4.67], "O26": [0.07, 10.2, 6.84], "O27": [3.08, 10.4, 7.68], "O28": [3.69, 4.33, 6.91], "O29": [3.76, 1.9, 5.94], "O30": [10.2, -0.07, 9.42], "O31": [2.92, 2.02, 8.66], "O32": [1.68, 2.32, 4.25], "O33": [6.6, 6.89, 9.81], "O34": [0.8, 1.76, 6.66], "O35": [5.22, 6.02, 5.3], "O36": [10.17, 5.62, 4.28], "O37": [10.24, 1.79, 2.98], "O38": [8.07, 9.63, 7.39], "O39": [2.84, 6.3, 2.16], "O40": [9.06, 10.29, 1.9], "O41": [8.75, 6.04, 10.92], "O42": [6.71, 9.46, 3.83], "O43": [2.85, 5.44, 9.22], "O44": [2.15, 10.86, 10.16], "O45": [7.63, 2.49, 3.04], "O46": [9.8, 7.99, 6.16], "O47": [0.65, 5.04, 10.47], "O48": [8.58, 4.92, 1.79], "O49": [0.96, 8.74, 9.03], "O50": [7.55, 6.92, 7.42], "O51": [1.6, 6.89, 7.17], "O52": [6.26, 4.65, 7.89], "O53": [5.37, 1.07, 2.92], "O54": [9.03, 4.99, 6.86], "O55": [10.57, 6.73, 1.85], "O56": [10.1, 6.87, 8.51], "O57": [10.09, 3.06, 0.39], "O58": [6.09, 0.96, 6.67], "O59": [9.24, 8.35, 3.64], "O60": [0.41, 4.04, 2.4], "O61": [6.71, 10.44, 1.16], "O62": [7.72, 7.58, 1.28], "O63": [10.16, 8.82, 0.2], "O64": [8.83, 10.87, 4.72], "O65": [4.8, 6.33, 11.43], "O66": [9.67, 2.81, 5.3], "O67": [4.3, 3.73, 10.22], "O68": [3.55, 7.81, 4.91], "O69": [1.77, 8.99, 1.58], "O70": [2.76, 0.76, 2.15], "O71": [5.67, 1.89, 8.96], "O72": [5.43, 10.08, 8.53], "Zr73": [6.92, 5.76, 0.53], "Zr74": [5.48, 7.71, 4.08], "Zr75": [2.1, 3.29, 6.04], "Zr76": [3.45, 6.35, 6.39], "Zr77": [9.7, 1.86, 10.3], "Zr78": [2.2, 3.52, 9.95], "Zr79": [5.98, 2.73, 10.94], "Zr80": [10.01, 8.99, 7.95], "Zr81": [4.66, 10.47, 6.44], "Zr82": [8.51, 6.56, 3.11], "Zr83": [-0.11, 6.03, 6.3], "Zr84": [7.44, 0.43, 2.96], "Zr85": [0.94, 1.93, 1.68], "Zr86": [8.24, 5.58, 8.99], "Zr87": [4.92, 5.52, 9.45], "Zr88": [8.14, 9.26, 0.3], "Zr89": [9.41, 3.56, 3.41], "Zr90": [4.7, 10.61, 1.38], "Zr91": [6.38, 8.25, 8.31], "Zr92": [7.22, 0.53, 8.55], "Zr93": [1.25, 6.65, 9.27], "Zr94": [5.25, 2.88, 7.09], "Zr95": [7.05, 5.39, 6.02], "Zr96": [2.51, 9.1, 3.61], "Zr97": [10.63, 8.91, 2.32], "Zr98": [10.33, 5.08, 0.46], "Zr99": [10.6, 0.93, 4.9], "Zr100": [3.9, 0.38, 9.58], "Zr101": [9.94, 3.18, 7.4], "Zr102": [0.9, 9.53, 11.03], "Zr103": [3.56, 7.54, 0.77], "Zr104": [1.12, 0.43, 8.23], "Zr105": [6.09, 3.96, 3.24], "Zr106": [1.28, 5.77, 3.23], "Zr107": [3.61, 1.68, 3.81], "Cr108": [8.09, 9.03, 5.37]}}, "gap_in_hse06_ev": 5.35, "gap_in_r2scan_ev": 4.2, "levels": [{"charges": "+2/+1", "above_valence_edge_in_hse06_ev": 1.57, "below_conduction_edge_in_hse06_ev": 3.78, "above_valence_edge_in_r2scan_ev": 0.32, "notes_on_hse06": ["Here a carrier lies mainly on the film's atoms beyond the defect's first neighbours at charge +2 and +1, in a trap that the film has anyway or that the defect made."]}, {"charges": "+1/0", "above_valence_edge_in_hse06_ev": 1.57, "below_conduction_edge_in_hse06_ev": 3.77, "above_valence_edge_in_r2scan_ev": 0.77, "notes_on_hse06": ["Here a carrier lies mainly on the film's atoms beyond the defect's first neighbours at charge +1, in a trap that the film has anyway or that the defect made."]}, {"charges": "0/−1", "above_valence_edge_in_hse06_ev": 1.66, "below_conduction_edge_in_hse06_ev": 3.69, "above_valence_edge_in_r2scan_ev": 1.35}, {"charges": "−1/−2", "above_valence_edge_in_hse06_ev": 4.63, "below_conduction_edge_in_hse06_ev": 0.72, "above_valence_edge_in_r2scan_ev": 4.18}], "vertical_levels": [{"from_charge": "0", "to_charge": "−1", "above_valence_edge_in_hse06_ev": 2.81, "below_conduction_edge_in_hse06_ev": 2.54}, {"from_charge": "−1", "to_charge": "0", "above_valence_edge_in_hse06_ev": 0.64, "below_conduction_edge_in_hse06_ev": 4.71}, {"from_charge": "−2", "to_charge": "−1", "above_valence_edge_in_hse06_ev": 3.2, "below_conduction_edge_in_hse06_ev": 2.15}], "u_by_charge_in_hse06_ev": {"−1": 2.97}, "states_in_hse06": [{"charge": "+2", "unpaired_electrons": 2, "carriers": "some trapped elsewhere in the film", "lowest_of_the_charges_tried_at_fermi_levels": "below 1.57 eV", "formation_energy_in_r2scan_ev": 4.2, "correction_included_in_hse06_ev": 0.1, "bonds_of_the_added_Cr": "O at 1.81, O at 1.84, O at 1.93, O at 1.94, O at 1.98, O at 2.06 Å", "new_bonds_between_anions": ["O31–O67 at 1.45 Å"], "atoms_with_most_spin": [{"atom": "Cr108", "spin": 1.99}], "trapped_pairs": [{"what": "two holes, in a new bond", "mainly_on": [{"atom": "O31", "from_the_added_atom_angstrom": 7.4, "bonds": "O at 1.45, Zr at 2.22, Zr at 2.40, Zr at 2.75 Å"}, {"atom": "O67", "from_the_added_atom_angstrom": 8.1, "bonds": "O at 1.45, Zr at 2.25, Zr at 2.31, Zr at 2.35 Å"}]}], "other_minima": [{"uncorrected_energy_over_this_in_hse06_ev": 1.12, "unpaired_electrons": 2}, {"uncorrected_energy_over_this_in_hse06_ev": 1.77, "unpaired_electrons": 0, "carriers": "on or beside the defect"}], "unpaired_electrons_tried_in_either_method": [0, 2], "starts": {"HSE06": 4, "r²SCAN": 14}, "largest_force_ev_per_angstrom": 0.027, "relaxed_positions_of_atoms_that_moved_over_0.15_angstrom": {"O3": [8.95, 1.45, 7.91], "O5": [4.33, 3.5, 3.5], "O7": [7.99, 9.33, 9.43], "O9": [5.4, 8.74, 6.24], "O10": [7.77, 1.24, 10.58], "O12": [6.56, 4.52, 10.27], "O14": [4.74, 1.2, 11.29], "O17": [2.08, 2.99, 0.46], "O18": [6.2, 3.74, 1.1], "O27": [3.09, 10.68, 7.86], "O31": [3.54, 2.4, 9.1], "O38": [7.92, 9.55, 6.95], "O39": [2.7, 6.25, 2.06], "O41": [8.64, 5.91, 10.89], "O42": [6.87, 9.51, 4.13], "O43": [2.8, 5.4, 9.41], "O49": [0.8, 8.75, 8.99], "O53": [5.44, 0.93, 2.98], "O61": [6.75, 10.3, 1.23], "O67": [4.2, 3.37, 9.96], "O68": [3.43, 7.72, 4.8], "O71": [6.13, 2.12, 8.83], "Zr74": [5.45, 7.85, 4.3], "Zr78": [1.96, 3.59, 10.12], "Zr79": [6.19, 2.59, 10.85], "Zr80": [9.74, 8.88, 7.95], "Zr86": [8.12, 5.48, 8.97], "Zr91": [6.32, 8.2, 8.15], "Zr92": [7.28, 0.51, 8.3], "Zr100": [3.89, 0.12, 9.77], "Zr104": [0.94, 0.28, 8.22], "Cr108": [8.28, 9.0, 5.13]}}, {"charge": "+1", "unpaired_electrons": 3, "carriers": "some trapped elsewhere in the film", "lowest_of_the_charges_tried_at_fermi_levels": "above 1.57 eV and below 1.57 eV", "formation_energy_in_r2scan_ev": 4.52, "correction_included_in_hse06_ev": 0.06, "bonds_of_the_added_Cr": "O at 1.92, O at 1.98, O at 2.00, O at 2.00, O at 2.02, O at 2.07 Å", "new_bonds_between_anions": ["O31–O67 at 1.45 Å"], "atoms_with_most_spin": [{"atom": "Cr108", "spin": 2.81}], "trapped_pairs": [{"what": "two holes, in a new bond", "mainly_on": [{"atom": "O31", "from_the_added_atom_angstrom": 7.4, "bonds": "O at 1.45, Zr at 2.23, Zr at 2.40, Zr at 2.75 Å"}, {"atom": "O67", "from_the_added_atom_angstrom": 8.1, "bonds": "O at 1.45, Zr at 2.25, Zr at 2.32, Zr at 2.36 Å"}]}], "other_minima": [{"uncorrected_energy_over_this_in_hse06_ev": 0.47, "unpaired_electrons": 1}, {"uncorrected_energy_over_this_in_hse06_ev": 0.47, "unpaired_electrons": 3}, {"uncorrected_energy_over_this_in_hse06_ev": 0.66, "unpaired_electrons": 1, "carriers": "on or beside the defect"}, {"uncorrected_energy_over_this_in_hse06_ev": 0.86, "unpaired_electrons": 3}, {"uncorrected_energy_over_this_in_hse06_ev": 1.09, "unpaired_electrons": 1}], "unpaired_electrons_tried_in_either_method": [1, 3], "starts": {"HSE06": 6, "r²SCAN": 13}, "largest_force_ev_per_angstrom": 0.024, "relaxed_positions_of_atoms_that_moved_over_0.15_angstrom": {"O2": [6.29, 6.02, 2.57], "O3": [8.94, 1.47, 7.93], "O5": [4.33, 3.52, 3.52], "O7": [7.95, 9.32, 9.53], "O9": [5.41, 8.76, 6.27], "O10": [7.76, 1.25, 10.57], "O12": [6.55, 4.52, 10.27], "O14": [4.72, 1.21, 11.28], "O17": [2.09, 3.0, 0.45], "O18": [6.21, 3.71, 1.09], "O26": [-0.07, 10.15, 6.89], "O27": [3.08, 10.69, 7.85], "O31": [3.53, 2.4, 9.09], "O32": [1.79, 2.44, 4.19], "O38": [7.89, 9.58, 7.1], "O39": [2.71, 6.24, 2.07], "O41": [8.63, 5.89, 10.89], "O42": [6.77, 9.55, 4.07], "O43": [2.79, 5.4, 9.42], "O49": [0.8, 8.75, 9.0], "O61": [6.72, 10.28, 1.22], "O67": [4.18, 3.37, 9.94], "O68": [3.43, 7.77, 4.83], "O71": [6.12, 2.13, 8.83], "Zr74": [5.47, 7.94, 4.33], "Zr78": [1.95, 3.6, 10.11], "Zr79": [6.17, 2.59, 10.84], "Zr80": [9.73, 8.89, 7.98], "Zr81": [4.59, 10.58, 6.52], "Zr86": [8.12, 5.5, 8.97], "Zr92": [7.29, 0.51, 8.33], "Zr100": [3.88, 0.13, 9.78], "Zr104": [0.93, 0.29, 8.22], "Cr108": [8.33, 8.98, 5.17]}}, {"charge": "0", "unpaired_electrons": 2, "carriers": "on or beside the defect", "lowest_of_the_charges_tried_at_fermi_levels": "above 1.57 eV and below 1.66 eV", "formation_energy_in_r2scan_ev": 5.29, "bonds_of_the_added_Cr": "O at 1.82, O at 1.86, O at 1.92, O at 1.95, O at 1.98, O at 2.04 Å", "atoms_with_most_spin": [{"atom": "Cr108", "spin": 1.99}], "other_minima": [{"uncorrected_energy_over_this_in_hse06_ev": 0.41, "unpaired_electrons": 2, "carriers": "some trapped elsewhere in the film"}], "unpaired_electrons_tried_in_either_method": [0, 2], "starts": {"HSE06": 2, "r²SCAN": 9}, "largest_force_ev_per_angstrom": 0.028, "relaxed_positions_of_atoms_that_moved_over_0.15_angstrom": {"O5": [4.33, 3.49, 3.49], "O7": [8.0, 9.38, 9.46], "O9": [5.43, 8.7, 6.2], "O38": [7.91, 9.54, 6.97], "O42": [6.88, 9.48, 4.11], "O49": [0.77, 8.68, 9.04], "O53": [5.43, 0.9, 2.99], "O68": [3.46, 7.7, 4.79], "Zr74": [5.48, 7.77, 4.24], "Zr80": [9.79, 8.99, 7.96], "Zr91": [6.31, 8.2, 8.14], "Zr92": [7.21, 0.52, 8.38], "Cr108": [8.28, 9.0, 5.16]}}, {"charge": "−1", "unpaired_electrons": 3, "carriers": "on or beside the defect", "lowest_of_the_charges_tried_at_fermi_levels": "above 1.66 eV and below 4.63 eV", "formation_energy_in_r2scan_ev": 6.64, "correction_included_in_hse06_ev": 0.16, "bonds_of_the_added_Cr": "O at 1.92, O at 1.99, O at 2.00, O at 2.00, O at 2.01, O at 2.10 Å", "atoms_with_most_spin": [{"atom": "Cr108", "spin": 2.82}], "unpaired_electrons_tried_in_either_method": [1, 3], "starts": {"HSE06": 1, "r²SCAN": 11}, "largest_force_ev_per_angstrom": 0.019, "relaxed_positions_of_atoms_that_moved_over_0.15_angstrom": {"O5": [4.33, 3.52, 3.51], "O7": [7.9, 9.4, 9.6], "O9": [5.46, 8.72, 6.23], "O32": [1.79, 2.45, 4.19], "O38": [7.9, 9.57, 7.15], "O42": [6.78, 9.49, 4.05], "O49": [0.79, 8.69, 9.05], "Zr74": [5.51, 7.84, 4.27], "Zr80": [9.81, 8.99, 7.96], "Cr108": [8.34, 8.97, 5.19]}}, {"charge": "−2", "unpaired_electrons": 4, "carriers": "on or beside the defect", "lowest_of_the_charges_tried_at_fermi_levels": "above 4.63 eV", "formation_energy_in_r2scan_ev": 10.82, "correction_included_in_hse06_ev": 0.5, "bonds_of_the_added_Cr": "O at 2.04, O at 2.04, O at 2.06, O at 2.14, O at 2.16, O at 2.45 Å", "atoms_with_most_spin": [{"atom": "Cr108", "spin": 3.63}], "other_minima": [{"uncorrected_energy_over_this_in_hse06_ev": 0.13, "unpaired_electrons": 2, "carriers": "some trapped elsewhere in the film"}, {"uncorrected_energy_over_this_in_hse06_ev": 0.13, "unpaired_electrons": 4, "carriers": "some trapped elsewhere in the film"}], "unpaired_electrons_tried_in_either_method": [0, 2, 4], "starts": {"HSE06": 3, "r²SCAN": 14}, "largest_force_ev_per_angstrom": 0.022, "relaxed_positions_of_atoms_that_moved_over_0.15_angstrom": {"O2": [6.28, 5.97, 2.63], "O7": [7.45, 9.55, 9.94], "O9": [5.56, 8.76, 6.25], "O38": [8.03, 9.55, 7.56], "O42": [6.7, 9.55, 3.99], "O55": [10.72, 6.69, 1.73], "O59": [9.28, 8.24, 3.44], "Zr74": [5.5, 7.91, 4.32], "Zr80": [9.98, 8.95, 7.78], "Cr108": [8.26, 9.0, 5.18]}}]}